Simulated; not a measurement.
{"formula": "La3Pd5Si", "space_group": "Imma", "property": "relaxed structure and formation energy", "method": {"name": "r²SCAN", "program": "dft", "known_error": "On alloys and other crystals with few anions or none in our tests, it missed measured formation enthalpies by 0.05 eV per atom and volumes by 1.5% on average. Its competing phases and elements may have used one too. Put on one zero, their energies agreed within 0.13 meV per atom in nine of ten, but about one magnetic run in fifty ended in another state."}, "notes": ["A learned potential took the relaxation's first steps, and DFT finished it. No distortion of lower symmetry was looked for, except any that an order of spins or orbitals brings, so the crystal may be unstable against one.", "The hull is built from a list of measured and predicted phases of these elements, in the same method. Most of those were relaxed by a learned potential and then loosely by DFT, which in a few left the potential's cell as it was.", "In our tests the cohesive energies of 22 transition metals missed by 0.4 eV per atom on average, and a compound carries its elements' errors in proportion.", "The states at the Fermi level are averaged over about 0.1 eV.", "A label such as La1 counts that element's sites, in the structure's order.", "Our list of phases has no other structure of this formula, so none was compared."], "values": {"formation_energy_eV_per_atom": -0.915, "energy_above_hull_meV_per_atom": 0, "cohesive_energy_eV_per_atom": 5.02, "band_gap_eV": 0.0, "states_at_fermi_level_per_eV_per_atom": 0.47, "unenhanced_sommerfeld_coefficient_mJ_per_K2_per_mol_of_atoms": 1.12, "density_g_per_cm3": 8.56, "volume_Å3_per_atom": 21.07, "magnetic_order": "none", "dimensions_of_bonding": 3, "is_polar": false, "nearest_neighbours_Å": {"Pd–Si": 2.48, "La–Pd": 2.98}, "neighbours": {"La1": "10 Pd (4 at 2.98, 4 at 3.34 and 2 at 3.48 Å), 1 Si at 3.12 Å and 4 La (2 at 3.85 and 2 at 4.02 Å) [2 more Si at 3.96 Å]", "La2": "10 Pd at 3.00 to 3.33 Å, 1 Si at 3.20 Å and 5 La at 3.75 to 4.02 Å", "Pd1": "2 Si at 2.48 Å (180° apart), 4 Pd at 3.07 Å and 6 La (4 at 3.25 and 2 at 3.48 Å)", "Pd2": "1 Si at 2.51 Å, 4 Pd at 2.95 to 3.07 Å and 6 La at 2.98 to 3.34 Å", "Si": "6 Pd (2 at 2.48 and 4 at 2.51 Å) and 3 La (1 at 3.12 and 2 at 3.20 Å)"}, "lowest_mixture_of_other_formulas": [{"formula": "La3Pd5", "space_group": "Fdd2", "share_of_atoms": 0.593, "formation_energy_eV_per_atom": -0.879, "structure_is_by_analogy": true}, {"formula": "LaPd2Si", "space_group": "Cmcm", "share_of_atoms": 0.296, "formation_energy_eV_per_atom": -0.954, "structure_is_from": "OQMD"}, {"formula": "LaPdSi", "space_group": "P2_1/c", "share_of_atoms": 0.111, "formation_energy_eV_per_atom": -0.994, "structure_is_from": "the Materials Project"}], "energy_above_that_mixture_meV_per_atom": -1}, "measured": ["Measured: band gap 0 eV (a metal, no gap)."], "structure": {"cell": {"a": 7.476, "b": 13.204, "c": 7.683}, "sites": [["La", "4e", 0, 0.25, 0.6321], ["La", "8h", 0, 0.0489, 0.2693], ["Pd", "4c", 0.25, 0.25, 0.25], ["Pd", "16j", 0.1975, 0.1082, 0.9373], ["Si", "4e", 0, 0.25, 0.0378]], "relaxed_in": "r²SCAN", "before_relaxation": {"source": "a calculated one from the Materials Project", "space_group": "Imma", "cell": {"a": 7.483, "b": 13.203, "c": 7.683}, "sites": [["La", "4e", 0, 0.25, 0.6328], ["La", "8h", 0, 0.0491, 0.2695], ["Pd", "4c", 0.25, 0.25, 0.25], ["Pd", "16j", 0.1972, 0.1082, 0.9373], ["Si", "4e", 0, 0.25, 0.0377]]}}, "notes_on_the_results": {"notes": ["The formation energy is relative to double hcp La, fcc Pd (ferromagnetic in r²SCAN, unlike the real metal; the moments lower it by about 10 meV per atom) and diamond Si.", "The relaxed crystal is itself among the listed phases, one from the Materials Project, and the Materials Project or the COD lists a sample in its space group.", "No lower state came from starting with parallel or opposed spins."]}, "run_times": {"relaxation_and_ground_state": ["r²SCAN single point, 2 runs (18 atoms): 19 s (96 k-points, light settings) and 23 s (3×3×3 k-mesh, spin-polarised) on 4 vCPUs (AMD EPYC).", "r²SCAN single point, 9 runs: from 8 s (18 atoms, 96 k-points, spin-polarised, light settings) to 34 s (36 atoms, 48 k-points, spin-polarised, light settings) on 16 vCPUs (AMD EPYC), summing to 2.8 min.", "r²SCAN relaxation (18 atoms, 5×5×5 k-mesh, 6 steps): 21 s on 16 vCPUs (AMD EPYC).", "r²SCAN single point with band energies (18 atoms, 135 k-points, bands at 102 k-points): 25 s on 16 vCPUs (AMD EPYC).", "Together these used 59 vCPU-minutes."]}}